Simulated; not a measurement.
{"formula": "Pd2Si", "space_group": "P-62m", "property": "phonon-limited electrical resistivity", "method": {"name": "Harmonic phonons and their coupling to the electrons by linear response in r²SCAN, without spin–orbit coupling, and then the Boltzmann equation, whose result our own script scales to the converged plasma energy", "program": "dft", "known_error": "In our tests it gave 0.35 to 1.6 times the measured resistivities of 37 compounds, and typically 0.85 times."}, "notes": ["The mesh of phonons stands for a supercell 18 Å wide. The electrons' smearing of 0.4 eV, with which the phonons were calculated, can hide a weak charge-density wave.", "The resistivity that is given without an axis is the inverse of the conductivity's mean over directions, the mean free path is a mean too, and the plasma energy a root mean square.", "In our tests on 20 superconductors, λ in r²SCAN was typically 1.5 times the value inferred from experiment."], "values": {"resistivity_300K_microohm_cm": 22, "resistivity_by_axis_300K_microohm_cm": {"a": 25, "c": 18}, "resistivity_rise_300K_percent_per_K": 0.35, "resistivity_77K_microohm_cm": 4.5, "resistivity_of_8nm_wire_along_best_of_three_axes_300K_microohm_cm": 35, "current_weighted_mean_free_path_300K_nm": 9.1, "drude_lifetime_300K_fs": 11, "electronic_thermal_conductivity_by_wiedemann_franz_300K_W_per_m_K": 33, "plasma_energy_eV": 4.5, "plasma_energy_by_axis_eV": {"a": 4.2, "c": 5.1}, "root_mean_square_fermi_speed_1e6_m_per_s": 0.76, "states_of_both_spins_at_fermi_level_per_eV_per_atom": 0.19, "electron_phonon_coupling_lambda": 0.36, "transport_electron_phonon_coupling": 0.4, "phonon_energy_below_which_half_of_the_transport_coupling_lies_meV": 7.7, "phonon_energy_below_which_half_of_the_resistivity_at_77K_lies_meV": 5.9}, "measured": ["Measured: plasma energy 2.8 eV (Drude fit to optical constants).", "Measured: resistivity 30 μΩ cm.", "Measured: resistivity 18.9 μΩ cm (Fe2P type, single crystal, in the basal plane, 298 K).", "Measured: resistivity 13.73 μΩ cm (single crystal, along c, 293 K).", "Measured: resistivity 30 μΩ cm (single crystal, high-purity bulk)."], "structure": {"cell": {"a": 6.463, "c": 3.51}, "sites": [["Pd", "3f", 0.3937, 0, 0], ["Pd", "3g", 0.7355, 0, 0.5], ["Si", "1a", 0, 0, 0], ["Si", "2d", "1/3", "2/3", 0.5]], "relaxed_in": "r²SCAN", "starting_structure": "a measured one from the Crystallography Open Database"}, "ground_state": {"method": "r²SCAN", "program": "dft", "energy_above_hull_meV_per_atom": 0, "magnetic_order": "none"}, "notes_on_the_results": {"notes": ["In μΩ cm, the resistivity is 1207 times the transport coupling, λ_tr, over the square of the plasma energy in eV, times 0.97 for how fully 300 K excites the phonons, and times 0.96 for the rest: the current favours the states that scatter least, and the bands change within kT of the Fermi level. The rise with temperature and the value at 77 K are by Ziman's formula, which at 77 K lay 10 to 80% above the full Boltzmann equation in our tests.", "The wire is a square one along c, the best of three directions at right angles, whose walls scatter every electron diffusely. Wires in other directions may differ: in our two tests on cubic metals, they gave up to 7% more in NiAl, and about twice as much in ReO₃.", "The mean free path isn't scaled to the converged plasma energy, and its convergence with the mesh for the Fermi surface wasn't checked. With an eighth of the points on the mesh for the Fermi surface, the resistivity comes out 2% higher, and changes by up to 2% along single directions, and the wire's differs by 2%. The full mesh's density of states is within 3% of the converged one. There were 2 runs, in which the phonons' mesh, the k-points and the Fermi surface's mesh stood for supercells of the following widths. At 13, 39 and 90 Å, some phonons came out imaginary between the calculated wavevectors, and λ was 0.34. The run at 18, 35 and 105 Å gave this result. Since another run had very soft or imaginary phonons, the crystal may be nearly unstable, and the result is rougher than usual."]}, "run_times": {"this_property": ["r²SCAN single point, 2 runs (9 atoms): 5 s (112 k-points) and 14 s (896 k-points) on 4 vCPUs (AMD EPYC).", "r²SCAN relaxation (9 atoms, 396 k-points, 3 steps): 16 s on 4 vCPUs (AMD EPYC).", "r²SCAN DFPT electron–phonon coupling with its ground state, Boltzmann resistivity and Eliashberg equations, 2 runs (9 atoms): 73 min (432 k-points, 16-point q-mesh, 5,488-point fine k- and q-mesh) and 3.7 h (360 k-points, 45-point q-mesh, 9,720-point fine k- and q-mesh) on 60 vCPUs (Intel Xeon).", "Together these used 296 vCPU-hours."]}}